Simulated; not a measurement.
{"material": "Fe(110) on YAlO₃(010) (orthorhombic perovskite structure)", "family": "metal films on oxides and halides", "design": {"metal": "Fe(110)", "substrate": "YAlO3(010)"}, "interface": "Fe(110) on YAlO₃(010) (orthorhombic perovskite structure)", "metal_structure": "bcc", "model": "A clean film on a clean face, at 0 K. It is strained to a common cell with at least six of its atoms to a layer, and never to a smaller one or a multiple of that, even where the two lattices match, so it usually meets the face at many different sites. The work of adhesion is the work to part them, or twice the metal's surface energy if that is less. The contact angle follows from it by the Young–Dupré equation.", "method": "r²SCAN+rVV10 with PAW at 450 eV, in the DFT code. The learned potential PET-MAD searched for the face's reconstruction and the film's placing, and DFT relaxed the lowest that it found, with the ceramic's lower half held and the film's outer layers rigid. There is no dipole correction. The ceramic's surface energy is that of the lowest reconstruction that PET-MAD found in short searches of the face's smallest cell and of larger ones, by r²SCAN+rVV10, with its own PAW datasets and a smooth cutoff centred on 540 eV. It was relaxed on the slab's top, and the underside's share was taken off, so that the value is for a slab with it on both faces. A longer search might lower it. Each material's crystal, the ceramic's surface energy, the metal's and an insulator's band edges were calculated once beforehand, and aren't among this design's timed runs. The crystals and edges are from the DFT code, and a surface energy whose method isn't given above is from the DFT code.", "check_against_measurements": {"summary": "The work of adhesion was compared with published wetting, mostly read at second hand (Harding 1970, Ogino 1973, Li 1992, Gladkikh 2015, and others). Nearly all is of liquid drops, whose works were divided by 0.78, the median ratio of the liquids' measured tensions to the calculated surface energies. On 46 pairs, changes were 0.73 J/m² off, against 0.84 for predicting none, but changes of substrate alone were no better than predicting none, and Fe, Co and Ni on silica came out about 1 J/m² too low. So the least change is supported only for a change of metal. A single contact angle, fitted to all pairs, does better, at 0.60. Pairs that reacted in the laboratory were left out, though some are allowed here, such as Ti on MgO. The angle was not scored, and the height and the barrier are unchecked. Three pairs that were found later, on Y₂O₃ and BaTiO₃, were missed by 0.4 to 0.6 J/m², and leave those figures nearly as they are. Only 16 of the listed crystals were compared, so the rest are unchecked, as are films of Sb, Bi and compounds.", "properties": {"work of adhesion": {"bar": "missed, with an error in a change of 0.73 J/m² where at most 0.45 was allowed, and 73% of signs right where 80% were needed", "least_change_taken_as_resolved": "0.8 J/m²"}}, "failed": {"a work of adhesion's change between two substrates": "an error in a change of 0.68 J/m², against a bar of 0.45 and 0.60 for predicting no change"}}, "warnings": ["This face is polar, so half of its outermost plane was moved to the slab's other side. A real one may be compensated otherwise.", "PET-MAD has no spin and distorts iron films, so this placing is little better than random. A defect left in the film can lower the work by about 0.25 J/m².", "The pair was screened for reactions by a potential with no spin, which can miss this metal's."], "caution": "Some of these results are doubtful; see the notes after them.", "work_of_adhesion_J_per_m2": null, "work_to_part_J_per_m2": null, "work_to_part_before_sides_relax_J_per_m2": null, "work_to_part_by_PET_MAD_J_per_m2": null, "given_back_as_sides_relax_J_per_m2": null, "contact_angle_degrees": null, "metal_surface_energy_J_per_m2": 2.84, "ceramic_surface_energy_mean_of_both_faces_J_per_m2": 1.95, "first_layer_above_highest_ceramic_atom_angstrom": 1.68, "first_layer_to_nearest_ceramic_atom": {"Fe–Al": {"least_angstrom": 2.32, "mean_angstrom": 2.74, "film_atoms": 9, "film_atoms_near_the_least": 5, "near_means_within_angstrom": 0.35}, "Fe–O": {"least_angstrom": 1.97, "mean_angstrom": 2.42, "film_atoms": 9, "film_atoms_near_the_least": 5, "near_means_within_angstrom": 0.35}, "Fe–Y": {"least_angstrom": 3.31, "mean_angstrom": 3.64, "film_atoms": 9, "film_atoms_near_the_least": 5, "near_means_within_angstrom": 0.35}}, "in_the_top_angstrom_of_a_cell_of_the_bare_face": "2 O and 1 Al, for the reconstruction under the film", "area_angstrom2": 54.9, "film_principal_strains": [0.0627, -0.004], "angle_as_laid_between_film_shortest_in_plane_bond_and_face_shortest_repeat_degrees": 45.8, "k_mesh": [4, 4, 1], "electron_barrier_with_HSE06_edges_eV": null, "ceramic_HSE06_gap_on_its_mesh_eV": 7.38, "barrier_range_over_the_middle_atoms_eV": null, "barrier_definition": "The bulk's HSE06 conduction edge, lined up on the electrostatic potential at the slab's middle atoms, less the slab's r²SCAN+rVV10 Fermi level. The range is the span of those atoms' line-ups. That span is between single sites of a thin, relaxed slab, and isn't the mean's error. In 173 test designs the innermost atoms alone moved the mean by at most about 0.25 eV.", "bulk_HSE06_and_r2SCAN_edges_seconds_on_16_CPUs": 37, "crystals": ["YAlO₃ is indexed in Pnma, with a = 5.310 Å, b = 7.362 Å, c = 5.168 Å, as DFT relaxed it. It started from the Materials Project's entry mp-3792, which PET-MAD relaxed first."], "structure_relaxed_by_PET_MAD": {"cell_angstrom": [[5.168, 5.31, 0.0], [-5.168, 5.31, 0.0], [0.0, 0.0, 33.041]], "elements": ["Al", "Al", "O", "O", "O", "O", "Y", "Y", "Y", "Y", "O", "O", "O", "O", "O", "O", "O", "O", "Al", "Al", "Al", "Al", "O", "O", "O", "O", "Y", "Y", "Y", "Y", "O", "O", "O", "O", "O", "O", "O", "O", "Al", "Al", "Al", "Al", "O", "O", "O", "O", "Y", "Y", "Y", "Y", "O", "O", "O", "O", "O", "O", "O", "O", "Al", "Al", "Al", "Al", "O", "O", "O", "O", "Y", "Y", "Y", "Y", "O", "O", "O", "O", "O", "O", "O", "O", "Al", "Al", "Fe", "Fe", "Fe", "Fe", "Fe", "Fe", "Fe", "Fe", "Fe", "Fe", "Fe", "Fe", "Fe", "Fe", "Fe", "Fe", "Fe", "Fe", "Fe", "Fe", "Fe", "Fe", "Fe", "Fe", "Fe", "Fe", "Fe", "Fe", "Fe", "Fe", "Fe", "Fe", "Fe", "Fe", "Fe", "Fe"], "positions_angstrom": [[-2.308, 7.611, 5.73], [2.861, 7.611, 5.73], [-2.558, 5.991, 5.5], [2.611, 5.991, 5.5], [-0.906, 8.521, 5.828], [-0.906, 3.211, 5.828], [2.614, 5.021, 7.372], [-2.554, 5.021, 7.372], [0.01, 7.695, 7.584], [0.01, 2.385, 7.584], [-4.74, 5.485, 7.537], [0.429, 5.485, 7.537], [2.119, 2.796, 7.29], [2.119, 8.107, 7.29], [-1.104, 9.049, 9.005], [-1.104, 3.738, 9.005], [-1.581, 6.417, 8.958], [3.587, 6.417, 8.958], [-2.574, 7.971, 9.37], [-2.574, 2.661, 9.37], [5.154, 5.302, 9.292], [-0.015, 5.302, 9.292], [1.494, 4.165, 9.636], [-3.675, 4.165, 9.636], [1.072, 1.573, 9.689], [1.072, 6.883, 9.689], [0.062, 2.936, 11.189], [0.062, 8.246, 11.189], [-2.66, 5.581, 11.145], [2.508, 5.581, 11.145], [-2.142, 7.848, 11.182], [-2.142, 2.537, 11.182], [4.732, 5.204, 11.152], [-0.437, 5.204, 11.152], [1.067, 1.557, 12.687], [1.067, 6.868, 12.687], [1.517, 4.212, 12.687], [-3.651, 4.212, 12.687], [0.0, 0.0, 13.01], [-0.0, 5.31, 13.01], [2.584, 2.655, 13.01], [-2.584, 2.655, 13.01], [-1.518, 6.411, 13.336], [3.652, 6.411, 13.344], [-1.066, 9.067, 13.339], [-1.065, 3.757, 13.339], [2.647, 5.039, 14.869], [-2.514, 5.039, 14.857], [-0.062, 7.691, 14.857], [-0.074, 2.375, 14.865], [-4.719, 5.425, 14.862], [0.45, 5.434, 14.858], [2.134, 2.785, 14.88], [2.151, 8.091, 14.886], [-1.059, 9.078, 16.357], [-1.056, 3.777, 16.358], [-1.51, 6.412, 16.315], [3.658, 6.392, 16.359], [2.606, 2.657, 16.732], [2.615, 7.978, 16.754], [-5.187, 5.298, 16.697], [-0.023, 5.319, 16.695], [1.5, 4.244, 17.098], [-3.675, 4.228, 17.121], [1.036, 1.542, 17.072], [1.047, 6.867, 17.071], [0.089, 2.958, 18.564], [0.036, 8.213, 18.561], [-2.759, 5.671, 18.657], [2.458, 5.685, 18.658], [-2.077, 7.778, 18.49], [-2.045, 2.5, 18.511], [4.627, 5.108, 18.681], [-0.582, 5.234, 18.617], [0.902, 1.49, 20.028], [0.952, 6.911, 20.092], [1.285, 4.274, 20.045], [-3.783, 4.231, 20.389], [-0.083, 0.072, 20.424], [-0.041, 5.466, 20.33], [1.666, 14.567, 21.847], [1.184, 12.352, 21.887], [4.466, 14.667, 22.389], [-0.21, 15.927, 22.649], [-1.091, 13.408, 22.096], [3.159, 16.515, 22.098], [3.619, 12.402, 22.03], [-2.579, 15.539, 21.782], [1.389, 18.624, 21.667], [3.04, 13.888, 23.744], [2.245, 11.622, 23.704], [1.163, 9.408, 23.664], [1.716, 15.853, 23.76], [0.591, 13.635, 23.723], [-0.333, 11.41, 23.592], [0.086, 17.897, 23.691], [-1.613, 14.947, 23.801], [-2.584, 12.766, 23.695], [1.791, 14.414, 25.522], [0.642, 12.054, 25.522], [4.662, 15.004, 25.522], [0.068, 16.184, 25.522], [-1.08, 13.824, 25.522], [2.94, 16.775, 25.522], [3.514, 12.644, 25.522], [-2.803, 15.594, 25.522], [1.217, 18.545, 25.522], [3.227, 14.709, 27.541], [2.078, 12.349, 27.541], [0.93, 9.989, 27.541], [1.504, 16.48, 27.541], [0.355, 14.119, 27.541], [-0.793, 11.759, 27.541], [-0.219, 18.25, 27.541], [-1.368, 15.889, 27.541], [-2.516, 13.529, 27.541]]}, "structure_relaxed_by_DFT": {"cell_angstrom": [[5.168, 5.31, 0.0], [-5.168, 5.31, 0.0], [0.0, 0.0, 33.041]], "elements": ["Al", "Al", "O", "O", "O", "O", "Y", "Y", "Y", "Y", "O", "O", "O", "O", "O", "O", "O", "O", "Al", "Al", "Al", "Al", "O", "O", "O", "O", "Y", "Y", "Y", "Y", "O", "O", "O", "O", "O", "O", "O", "O", "Al", "Al", "Al", "Al", "O", "O", "O", "O", "Y", "Y", "Y", "Y", "O", "O", "O", "O", "O", "O", "O", "O", "Al", "Al", "Al", "Al", "O", "O", "O", "O", "Y", "Y", "Y", "Y", "O", "O", "O", "O", "O", "O", "O", "O", "Al", "Al", "Fe", "Fe", "Fe", "Fe", "Fe", "Fe", "Fe", "Fe", "Fe", "Fe", "Fe", "Fe", "Fe", "Fe", "Fe", "Fe", "Fe", "Fe", "Fe", "Fe", "Fe", "Fe", "Fe", "Fe", "Fe", "Fe", "Fe", "Fe", "Fe", "Fe", "Fe", "Fe", "Fe", "Fe", "Fe", "Fe"], "positions_angstrom": [[-2.308, 7.611, 5.73], [2.861, 7.611, 5.73], [-2.558, 5.991, 5.5], [2.611, 5.991, 5.5], [-0.906, 8.521, 5.828], [-0.906, 3.211, 5.828], [2.614, 5.021, 7.372], [-2.554, 5.021, 7.372], [0.01, 7.695, 7.584], [0.01, 2.385, 7.584], [-4.74, 5.485, 7.537], [0.429, 5.485, 7.537], [2.119, 2.796, 7.29], [2.119, 8.107, 7.29], [-1.104, 9.049, 9.005], [-1.104, 3.738, 9.005], [-1.581, 6.417, 8.958], [3.587, 6.417, 8.958], [-2.574, 7.971, 9.37], [-2.574, 2.661, 9.37], [5.154, 5.302, 9.292], [-0.015, 5.302, 9.292], [1.494, 4.165, 9.636], [-3.675, 4.165, 9.636], [1.072, 1.573, 9.689], [1.072, 6.883, 9.689], [0.062, 2.936, 11.189], [0.062, 8.246, 11.189], [-2.66, 5.581, 11.145], [2.508, 5.581, 11.145], [-2.142, 7.848, 11.182], [-2.142, 2.537, 11.182], [4.732, 5.204, 11.152], [-0.437, 5.204, 11.152], [1.067, 1.557, 12.687], [1.067, 6.868, 12.687], [1.517, 4.212, 12.687], [-3.651, 4.212, 12.687], [0.0, 0.0, 13.01], [0.0, 5.31, 13.01], [2.584, 2.655, 13.01], [-2.584, 2.655, 13.01], [-1.514, 6.409, 13.328], [3.653, 6.406, 13.333], [-1.068, 9.065, 13.336], [-1.065, 3.754, 13.326], [2.647, 5.026, 14.85], [-2.515, 5.04, 14.844], [-0.057, 7.684, 14.843], [-0.07, 2.376, 14.842], [-4.716, 5.419, 14.853], [0.452, 5.422, 14.846], [2.135, 2.768, 14.874], [2.152, 8.091, 14.87], [-1.055, 9.062, 16.35], [-1.051, 3.772, 16.325], [-1.497, 6.417, 16.301], [3.662, 6.398, 16.309], [2.606, 2.639, 16.723], [2.644, 7.979, 16.722], [-5.186, 5.305, 16.667], [-0.027, 5.299, 16.666], [1.501, 4.225, 17.094], [-3.655, 4.221, 17.1], [1.049, 1.532, 17.087], [1.07, 6.852, 17.047], [0.119, 2.939, 18.602], [0.048, 8.21, 18.49], [-2.771, 5.643, 18.664], [2.451, 5.686, 18.582], [-2.104, 7.764, 18.51], [-2.003, 2.489, 18.482], [4.629, 5.16, 18.524], [-0.58, 5.223, 18.533], [0.857, 1.49, 20.254], [1.039, 6.906, 20.058], [1.26, 4.283, 20.162], [-3.906, 4.204, 20.273], [-0.163, -0.0, 20.236], [-0.064, 5.539, 20.2], [0.632, 14.704, 22.02], [-0.478, 12.406, 21.972], [3.574, 15.397, 22.079], [-1.132, 16.519, 22.229], [-2.104, 14.233, 21.816], [1.944, 17.21, 21.858], [2.523, 13.054, 21.766], [-3.673, 16.07, 22.05], [0.143, 18.939, 21.792], [2.15, 15.036, 23.942], [1.022, 12.717, 23.899], [-0.123, 10.344, 23.94], [0.493, 16.845, 23.933], [-0.746, 14.445, 23.954], [-1.879, 12.103, 23.931], [-1.286, 18.592, 23.88], [-2.467, 16.226, 24.042], [-3.586, 13.874, 23.845], [0.727, 14.74, 25.909], [-0.422, 12.38, 25.909], [3.598, 15.331, 25.909], [-0.996, 16.511, 25.909], [-2.145, 14.15, 25.909], [1.875, 17.101, 25.909], [2.45, 12.97, 25.909], [-3.868, 15.921, 25.909], [0.152, 18.871, 25.909], [2.162, 15.036, 27.928], [1.014, 12.675, 27.928], [-0.135, 10.315, 27.928], [0.44, 16.806, 27.928], [-0.709, 14.446, 27.928], [-1.858, 12.085, 27.928], [-1.283, 18.576, 27.928], [-2.432, 16.216, 27.928], [-3.58, 13.855, 27.928]]}, "notes_on_the_results": {"warnings": ["The film wasn't laid on the reconstruction whose surface energy is given, but on a costlier one. On the lower one its height, its structure and any barrier could differ a good deal."], "why_null": "Values of work_of_adhesion_J_per_m2, work_to_part_J_per_m2, work_to_part_before_sides_relax_J_per_m2, work_to_part_by_PET_MAD_J_per_m2, given_back_as_sides_relax_J_per_m2, contact_angle_degrees, electron_barrier_with_HSE06_edges_eV and barrier_range_over_the_middle_atoms_eV that aren't known to be sound are left out."}, "run_times": ["search of a film's placings with PET-MAD (116 atoms): 154 s on 16 vCPUs (AMD EPYC).", "r²SCAN+rVV10 relaxation of a slab (116 atoms): 2,465 s on 60 vCPUs (Intel Xeon).", "r²SCAN+rVV10 relaxation of a slab, 4 runs (36 to 80 atoms): 45 to 601 s each on 16 vCPUs (AMD EPYC, Intel Xeon).", "r²SCAN+rVV10 levels of a slab (116 atoms): 116 s on 60 vCPUs (AMD EPYC)."]}